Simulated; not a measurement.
{"formula": "LaAl3", "space_group": "P6_3/mmc", "property": "relaxed structure and ground state", "method": {"name": "optB88-vdW", "program": "VASP 6.6.1", "in_general": "The crystal is relaxed with density functional theory in VASP, a plane-wave PAW code, using optB88-vdW, a nonlocal van der Waals functional, with spin. DFT starts from a learned potential's guess (PET-MAD or PET-OMat) where that lies near the starting structure, and from the starting structure too where the guess goes far. A few collinear magnetic orders are tried wherever a moment survives, and the relaxation keeps the starting symmetry unless such an order lowers it. All this is at 0 K, for perfectly ordered crystals, without zero-point energy, spin–orbit coupling or a Hubbard U. VASP gives the energies, forces and stresses, and our own optimiser moves the atoms and the cell, with the stress corrected for the finite cutoff."}, "structure": {"cell": {"a": 6.722, "c": 4.596}, "sites": [["La", "2c", "1/3", "2/3", 0.25], ["Al", "6h", 0.8621, 0.7242, 0.25]], "relaxed_in": "optB88-vdW", "starting_structure": "a calculated one from the Materials Project", "before_relaxation": {"space_group": "P6_3/mmc", "cell": {"a": 6.695, "c": 4.622}, "sites": [["La", "2c", "1/3", "2/3", 0.25], ["Al", "6h", 0.8645, 0.729, 0.25]]}}, "values": {"volume_Å3_per_atom": 22.48, "density_g_per_cm3": 4.06, "formation_energy_eV_per_atom": -0.488, "band_gap_eV": 0.0, "magnetic_order": "none"}, "notes_on_the_results": {"notes": ["Relaxed LaAl₃: space group P6_3/mmc, 8 atoms in the primitive cell, 22.48 Å³ per atom, 4.06 g/cm³", "Neighbours: La has 12 Al (6 at 3.23 and 6 at 3.38 Å) [distorted anticuboctahedron]. Al has 6 Al (2 at 2.78 and 4 at 2.80 Å) and 4 La (2 at 3.23 and 2 at 3.38 Å).", "Formation energy: −0.488 eV per atom, from double hcp La (space group P6_3/mmc) and fcc Al (space group Fm-3m).", "Magnetism: no moments survive from a start with parallel spins.", "Band gap (optB88-vdW): none, so it is a metal. The density of states at the Fermi level, averaged over about 0.1 eV, is 0.40 per eV per atom."]}, "run_times": {"this_calculation": ["VASP, optB88-vdW single point, 2 runs (8 atoms): 37 s (36 k-points, spin-polarised, light settings) and 48 s (324 k-points) on 16 vCPUs (AMD EPYC).", "The learned potential PET-OMat, finite-difference Hessian to precondition DFT's relaxation, 2 runs (8 atoms): 8 s each on 4 vCPUs (AMD EPYC).", "VASP, optB88-vdW relaxation, 2 runs (8 atoms, 5 steps): 2.1 min (175 k-points) and 2.6 min (324 k-points) on 16 vCPUs.", "VASP, optB88-vdW single point with band energies (8 atoms, 324 k-points, bands at 78 k-points): 1.7 min on 16 vCPUs (AMD EPYC).", "Together these used 2.1 vCPU-hours."]}}